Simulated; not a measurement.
{"formula": "RhAsSe", "space_group": "P2_13", "property": "lattice thermal conductivity", "of": {"temperature_K": 300}, "method": {"name": "the phonons' Boltzmann equation with three-phonon, four-phonon and isotope scattering, and wave-like tunnelling between branches, on forces from r²SCAN", "program": "The DFT code, phono3py 4.13 and FourPhonon 1.3, with our own scripts for the force constants", "known_error": "In our test of r²SCAN near 300 K on 44 crystals that are bonded in three dimensions, it lay typically 13% above single crystals' measured values and 50% above polycrystals', and one in ten was off by a factor of 2."}, "notes": ["The conductivity is a mean over directions, for the perfect lattice as it is at 0 K, whether or not that survives to this temperature.", "The force constants were fitted to the forces in 90 randomly displaced supercells, with Born charges found by perturbation theory with r²SCAN.", "The strongest bonds set the cubic forces' share, which says little of a loosely held atom.", "The carriers' medians are weighted by the heat that each mode carries, and that of the free path needn't be the product of the other two. These medians follow whichever modes still carry the heat, so more scattering can raise them.", "Branches are counted from the lowest at each wavevector.", "The phonons' mesh has 729 wavevectors, and a listed mode's share of the heat is that of all its equivalent wavevectors together. The modes nearest Γ also stand for the longer waves that the mesh misses, so their shares, and those of the lowest frequencies, depend on the mesh.", "Tunnelling between branches is in the conductivity, and is left out of the shares of the heat and of the medians.", "The grains' walls are taken to scatter every phonon.", "The crystal is taken as perfectly ordered, and any mixing of its elements on one kind of site, as in a solid solution, would usually lower the conductivity, and greatly if their masses differ widely.", "Wavevectors q are in the reciprocal axes of the conventional cell."], "values": {"conductivity_W_per_m_K": 27, "isotopically_pure_conductivity_W_per_m_K": 29, "conductivity_in_100_nm_grains_W_per_m_K": 14, "frequency_below_which_heat_is_carried_in_100_nm_grains_cm-1": {"50%": 112, "90%": 187}, "percent_of_heat_by_the_lowest_three_branches_in_100_nm_grains": 49, "lattice_thermal_diffusivity_mm2_per_s": 12, "isochoric_heat_capacity_MJ_per_m3_K": 2.15, "heat_carriers": {"median_free_path_nm": 68, "median_speed_km_per_s": 2.8, "median_lifetime_ps": 25, "percent_of_heat_capacity_that_carries_half_the_heat": 3.4}, "frequency_below_which_heat_is_carried_cm-1": {"50%": 92, "90%": 179}, "percent_of_heat_by_frequency_cm-1": {"0 to 20": 4, "20 to 40": 10, "40 to 60": 14, "60 to 80": 13, "80 to 100": 16, "100 to 120": 11, "120 to 140": 7, "140 to 160": 8, "160 to 180": 7, "180 to 200": 6, "over 200": 4}, "percent_of_heat_by_branch": {"1": 25, "2": 20, "3": 19, "4": 6, "5": 5, "6": 2, "7 to 36": 24}, "modes_that_carry_the_most_heat": [{"branch": 3, "at": "q = (1/9, 1/9, 0)", "equivalent_wavevectors": 12, "frequency_cm-1": 49, "speed_km_per_s": 5.5, "lifetime_ps": 60, "percent_of_heat": 3.4}, {"branch": 3, "at": "q = (1/9, 0, 0)", "equivalent_wavevectors": 6, "frequency_cm-1": 38, "speed_km_per_s": 6.0, "lifetime_ps": 81, "percent_of_heat": 3.3}, {"branch": 2, "at": "q = (1/9, 0, 0)", "equivalent_wavevectors": 6, "frequency_cm-1": 19, "speed_km_per_s": 3.1, "lifetime_ps": 220, "percent_of_heat": 2.3}, {"branch": 1, "at": "q = (1/9, 0, 0)", "equivalent_wavevectors": 6, "frequency_cm-1": 19, "speed_km_per_s": 3.0, "lifetime_ps": 210, "percent_of_heat": 2.1}, {"branch": 1, "at": "q = (1/9, 1/9, 0)", "equivalent_wavevectors": 12, "frequency_cm-1": 27, "speed_km_per_s": 3.1, "lifetime_ps": 110, "percent_of_heat": 2.1}, {"branch": 2, "at": "q = (1/9, 1/9, 0)", "equivalent_wavevectors": 12, "frequency_cm-1": 34, "speed_km_per_s": 3.8, "lifetime_ps": 72, "percent_of_heat": 2.0}, {"branch": 3, "at": "q = (1/9, 1/9, 1/9)", "equivalent_wavevectors": 8, "frequency_cm-1": 59, "speed_km_per_s": 5.3, "lifetime_ps": 59, "percent_of_heat": 1.9}, {"branch": 3, "at": "q = (2/9, 1/9, 1/9)", "equivalent_wavevectors": 24, "frequency_cm-1": 84, "speed_km_per_s": 5.0, "lifetime_ps": 25, "percent_of_heat": 1.8}], "heat_capacity_weighted_anharmonic_linewidth_percent_of_frequency": 0.16, "cubic_forces_at_classical_thermal_displacements_percent_of_harmonic": 11, "four_phonon_percent_of_heat_carrying_phonons_scattering": 5, "tunnelling_percent_of_conductivity": 1}, "structure": {"cell": {"a": 5.969}, "sites": [["Rh", "4a", 0.005, 0.005, 0.005], ["As", "4a", 0.6182, 0.6182, 0.6182], ["Se", "4a", 0.3828, 0.3828, 0.3828]], "relaxed_in": "r²SCAN", "starting_structure": "a calculated one from the Materials Project"}, "ground_state": {"method": "r²SCAN", "program": "dft", "energy_above_hull_meV_per_atom": 10, "magnetic_order": "none"}, "notes_on_the_results": {"notes": ["The conductivity would be 6% higher without four-phonon scattering, and 2% lower in the relaxation-time approximation.", "Our own correction for the longest sound waves, which phono3py's mesh samples poorly, gives 7% of the conductivity.", "By the fitted force constants, the lowest optical mode at Γ is 128 cm⁻¹, with 36% of its kinetic energy on Se, 34% on As and 30% on Rh; and the lowest mode of the waves that double the cell, at X, is 82 cm⁻¹, moving the atoms mostly across the wavevector, with 38% of its kinetic energy on Rh, 31% on Se and 31% on As. A mode can be low because its atoms are heavy, so these shares needn't show which atom is held most loosely.", "A separate calculation of its harmonic spectrum, by frozen waves, found no imaginary mode at its own wavevectors.", "The remaining notes are on the crystal's structure and ground state.", "The crystal lies 10 meV per atom above another structure of this formula, one from Alexandria in space group Pca2_1.", "At its size, the gap in r²SCAN is typically 20 to 40% too narrow, by our tests, and can be under half the real one."]}, "run_times": {"this_property": ["Drawing of randomly displaced supercells: 2 s on 4 vCPUs (AMD EPYC).", "r²SCAN single point, 62 runs: from 10 s (48 atoms, 2×2×2 k-mesh) to 49 s (60 atoms, 18 k-points) on 16 vCPUs, summing to 19 min.", "r²SCAN single point, 32 runs: from 26 s (36 atoms, 2×2×2 k-mesh) to 51 s (60 atoms, 4 k-points) on 4 vCPUs (AMD EPYC), summing to 20 min.", "r²SCAN DFPT permittivity and Born charges with their ground state (12 atoms, 5×5×5 k-mesh, further k-points of its own for the field's response): 24 s on 16 vCPUs (AMD EPYC).", "phono3py and FourPhonon, phonon Boltzmann transport with three-phonon scattering and randomly sampled four-phonon processes, after a fit of force constants to given forces (12 atoms, 729 three-phonon q-points): 1.8 min on 16 vCPUs (AMD EPYC).", "Together these used 6.9 vCPU-hours."]}}